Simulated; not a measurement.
{"formula": "C14H20N2NaO2P", "space_group": "Cc", "property": "vacancy", "of": {"defect": "H vacancy", "charge": 0}, "method": {"name": "r²SCAN+rVV10 supercell, relaxed in a fixed cell", "program": "dft", "known_error": "In 25 pure metals the vacancy's energy was 0.3 eV from the measured one on average and up to 1.1 eV off, and five vacancies other than O's in compounds with a gap were 0.2 to 1.1 eV too low; no alloy or metallic compound was checked, and of magnetic compounds only two oxides, whose O vacancies were 0.3 and 0.9 eV too high."}, "notes": ["Only the neutral defect was calculated, though in a crystal with a gap a charged one may cost less.", "An element's sites are numbered in the order in which the structure lists them.", "The remaining notes are on the crystal's structure and ground state.", "The gap in r²SCAN+rVV10 is typically 20 to 30% too narrow, by our tests."], "structure": {"cell": {"a": 14.89, "b": 8.297, "c": 12.319, "beta": 95.03}, "sites": [["Na", "4a", 0.0089, 0.1687, -0.001], ["C", "4a", 0.0144, 0.3733, 0.3358], ["C", "4a", 0.0586, 0.4421, 0.5199], ["C", "4a", 0.0513, 0.297, 0.4436], ["C", "4a", 0.1833, 0.2361, 0.1635], ["C", "4a", 0.2354, 0.0766, 0.0235], ["C", "4a", 0.2291, 0.2971, 0.6991], ["C", "4a", 0.2266, 0.3535, 0.8065], ["C", "4a", 0.2668, 0.1456, 0.2086], ["C", "4a", 0.3147, 0.1156, 0.1055], ["C", "4a", 0.3012, 0.3315, 0.6395], ["C", "4a", 0.2963, 0.4447, 0.8563], ["C", "4a", 0.3724, 0.4257, 0.6873], ["C", "4a", 0.37, 0.4829, 0.7971], ["C", "4a", 0.449, -0.0045, 0.3747], ["P", "4a", 0.0098, 0.0789, 0.7311], ["O", "4a", 0.1615, 0.1743, 0.0542], ["O", "4a", 0.4923, 0.0575, 0.4754], ["N", "4a", 0.4484, 0.5297, 0.1405], ["N", "4a", 0.444, 0.4276, 0.3319], ["H", "4a", 0.0444, 0.4129, 0.6033], ["H", "4a", 0.0033, 0.2086, 0.4702], ["H", "4a", 0.0682, 0.435, 0.2973], ["H", "4a", 0.125, 0.4989, 0.5218], ["H", "4a", 0.1162, 0.2374, 0.4387], ["H", "4a", 0.1251, 0.216, 0.2098], ["H", "4a", 0.1733, 0.2251, 0.6637], ["H", "4a", 0.2164, 0.0507, 0.5282], ["H", "4a", 0.1691, 0.3236, 0.8511], ["H", "4a", 0.1964, 0.3657, 0.1586], ["H", "4a", 0.2466, 0.1061, 0.9394], ["H", "4a", 0.2484, 0.0308, 0.2443], ["H", "4a", 0.3035, 0.2867, 0.5569], ["H", "4a", 0.3066, 0.2161, 0.2699], ["H", "4a", 0.2951, 0.5142, 0.4398], ["H", "4a", 0.3489, 0.2253, 0.0816], ["H", "4a", 0.3637, 0.0177, 0.1136], ["H", "4a", 0.385, 0.062, 0.8903], ["H", "4a", 0.4356, 0.0974, 0.3198], ["H", "4a", 0.4818, 0.2131, 0.7785]], "relaxed_in": "r²SCAN+rVV10", "starting_structure": "a measured one from the Crystallography Open Database"}, "values": {"formation_energy_with_its_atom_put_in_its_element_eV": null, "element_as": null, "change_of_net_moment_muB": null}, "ground_state": {"method": "r²SCAN+rVV10", "program": "dft", "energy_above_hull_meV_per_atom": 213, "magnetic_order": "none"}, "notes_on_the_results": {"notes": ["Its energy isn't settled. Of the 109 atoms over 5.1 Å away, it moves 12 by more than the 0.5 Å that is allowed. The largest such move is H's 1.31 Å, so the supercell may be too small for it, or the crystal unstable. In a supercell of 160 atoms that repeats every 8.5 Å, the calculation gave 1.53 eV for the vacancy on H10, against H₂ molecules. The cell's net moment changed by 1.00 μB. A lone vacancy's energy in this crystal may be very different, so nothing here counts as a value. A learned potential (PET-OMat) gave DFT its first guess.", "The remaining notes are on the crystal's structure and ground state.", "Its volume ends 8% smaller than in the measured structure from which it began. The calculation leaves out thermal and zero-point expansion."]}, "run_times": {"this_property": ["Choice of a supercell: 1 s on 16 vCPUs (AMD EPYC).", "The learned potential PET-OMat, relaxations of a supercell with a vacancy (159 atoms, 20 defect positions): 19 min on 16 vCPUs (AMD EPYC).", "r²SCAN+rVV10 relaxation in a fixed cell, 29 runs (4 k-points): from 38 s (159 atoms, 9 steps) to 3.3 min (160 atoms, 12 steps) on 16 vCPUs, summing to 39 min.", "r²SCAN+rVV10 single point, 39 runs: from 9 s (80 atoms, 8 k-points) to 62 s (159 atoms, 4 k-points, spin-polarised) on 16 vCPUs, summing to 19 min.", "Together these used 20 vCPU-hours.", "Its runs, timed or not, include those on the perfect crystal, but not any shared ones behind its element's energy."]}}